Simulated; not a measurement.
{"formula": "Ca6Cu2Si7", "space_group": "C2/m", "property": "relaxed structure and formation energy", "method": {"name": "r²SCAN", "program": "dft", "known_error": "On alloys and other crystals with few anions or none in our tests, it missed measured formation enthalpies by 0.05 eV per atom and volumes by 1.5% on average. Its competing phases and elements may have used any of our builds. Put on one zero, their energies agreed within 0.13 meV per atom in nine of ten, but about one magnetic run in fifty ended in another state."}, "notes": ["A learned potential took the relaxation's first steps, and DFT finished it. No distortion of lower symmetry was looked for, except any that an order of spins or orbitals brings, so the crystal may be unstable against one.", "The hull is built from a list of measured and predicted phases of these elements, in the same method. Most of those were relaxed by a learned potential and then loosely by DFT, which in a few left the potential's cell as it was.", "In our tests the cohesive energies of 22 transition metals missed by 0.4 eV per atom on average, and a compound carries its elements' errors in proportion.", "The states at the Fermi level are averaged over about 0.1 eV.", "A label such as Ca1 counts that element's sites, in the structure's order.", "The formation energy is relative to fcc Ca, fcc Cu and diamond Si.", "Our list of phases has no other structure of this formula, so none was compared."], "values": {"formation_energy_eV_per_atom": -0.464, "energy_above_hull_meV_per_atom": 99, "cohesive_energy_eV_per_atom": 4.0, "band_gap_eV": 0.0, "states_at_fermi_level_per_eV_per_atom": 0.29, "unenhanced_sommerfeld_coefficient_mJ_per_K2_per_mol_of_atoms": 0.69, "density_g_per_cm3": 2.98, "volume_Å3_per_atom": 20.94, "magnetic_order": "none", "dimensions_of_bonding": 3, "is_polar": false, "nearest_neighbours_Å": {"Si–Si": 2.39, "Cu–Si": 2.42, "Ca–Cu": 3.02, "Ca–Si": 3.02}, "neighbours": {"Ca1": "2 Cu at 3.02 Å, 7 Si at 3.05 to 3.47 Å and 5 Ca (1 at 3.60, 2 at 3.62 and 2 at 3.94 Å) [1 more Cu at 3.47 Å]", "Ca2": "7 Si (4 at 3.04, 2 at 3.07 and 1 at 3.11 Å) and 7 Ca at 3.60 to 3.99 Å", "Ca3": "2 Cu at 3.02 Å, 8 Si at 3.02 to 3.18 Å and 4 Ca (1 at 3.60, 2 at 3.62 and 1 at 3.69 Å)", "Cu": "5 Si at 2.42 to 2.52 Å and 4 Ca at 3.02 Å", "Si1": "2 Cu at 2.42 Å (180° apart), 4 Si at 2.97 Å and 6 Ca (4 at 3.15 and 2 at 3.47 Å)", "Si2": "2 Si at 2.39 and 2.42 Å (112° apart) and 7 Ca at 3.04 to 3.26 Å", "Si3": "1 Si at 2.39 Å, 1 Cu at 2.48 Å (Si–Si–Cu 110°) and 7 Ca at 3.04 to 3.11 Å", "Si4": "3 Cu (2 at 2.51 and 1 at 2.52 Å), 2 Si at 2.97 Å and 5 Ca at 3.02 to 3.18 Å"}, "shortest_distances_of_other_pairs_Å": {"Cu–Cu": 3.85}, "lowest_mixture_of_other_formulas": [{"formula": "Ca2CuSi3", "space_group": "Fmmm", "share_of_atoms": 0.75, "formation_energy_eV_per_atom": -0.568, "structure_is_by_analogy": true}, {"formula": "Ca5Si3", "space_group": "I4/mcm", "share_of_atoms": 0.233, "formation_energy_eV_per_atom": -0.564, "structure_is_from": "the Materials Project"}, {"formula": "CaCu2Si", "space_group": "P6_3/mmc", "share_of_atoms": 0.017, "formation_energy_eV_per_atom": -0.344, "structure_is_from": "Alexandria"}], "energy_above_that_mixture_meV_per_atom": 99}, "structure": {"cell": {"a": 13.048, "b": 4.265, "c": 11.291, "beta": 91.58}, "sites": [["Ca", "4i", 0.1939, 0, 0.796], ["Ca", "4i", 0.3608, 0, 0.492], ["Ca", "4i", 0.4698, 0, 0.7971], ["Cu", "4i", 0.1658, 0, 0.1005], ["Si", "2a", 0, 0, 0], ["Si", "4i", 0, 0, 0.6071], ["Si", "4i", 0.1703, 0, 0.3201], ["Si", "4i", 0.3425, 0, 0.0167]], "relaxed_in": "r²SCAN", "before_relaxation": {"source": "a guess, made by putting other elements into another crystal's structure, and relaxing or resizing it with learned potentials", "space_group": "C2/m", "cell": {"a": 13.116, "b": 4.296, "c": 11.183, "beta": 91.85}, "sites": [["Ca", "4i", 0.1959, 0, 0.7943], ["Ca", "4i", 0.3622, 0, 0.4916], ["Ca", "4i", 0.4689, 0, 0.7973], ["Cu", "4i", 0.167, 0, 0.0975], ["Si", "2a", 0, 0, 0], ["Si", "4i", 0.0009, 0, 0.6087], ["Si", "4i", 0.1702, 0, 0.3212], ["Si", "4i", 0.345, 0, 0.0183]]}}, "notes_on_the_results": {"notes": ["The relaxed crystal is itself among the listed phases, one built by analogy.", "No moments survive from a start with parallel spins.", "Its electrons could fill whole bands, but these overlap the next by at least 1.18 eV."]}, "run_times": {"relaxation_and_ground_state": ["The learned potential PET-MAD, first guess at the structure, which DFT may not use (15 atoms): 11 s on 4 vCPUs (Intel Xeon).", "r²SCAN single point, 2 runs (15 atoms): 17 s (96 k-points, light settings) and 21 s (40 k-points, spin-polarised) on 4 vCPUs.", "r²SCAN single point, 2 runs (15 atoms): 8 s (96 k-points, spin-polarised, light settings) and 13 s (288 k-points) on 16 vCPUs (AMD EPYC).", "r²SCAN relaxation (15 atoms, 144 k-points, 6 steps): 18 s on 16 vCPUs (AMD EPYC).", "r²SCAN single point with band energies (15 atoms, 162 k-points, bands at 236 k-points): 23 s on 16 vCPUs (AMD EPYC).", "Together these used 20 vCPU-minutes."]}}